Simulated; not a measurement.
{"formula": "Sr5YS6", "space_group": "C2/m", "property": "relaxed structure and formation energy", "method": {"name": "r²SCAN+rVV10", "program": "dft"}, "notes": ["A learned potential took the relaxation's first steps, and DFT finished it. No distortion of lower symmetry was looked for, except any that an order of spins or orbitals brings, so the crystal may be unstable against one.", "The hull is built from a list of measured and predicted phases of these elements, in the same method. Most of those were relaxed by a learned potential and then loosely by DFT, which in a few left the potential's cell as it was.", "In our tests the cohesive energies of 22 transition metals missed by 0.4 eV per atom on average, and a compound carries its elements' errors in proportion.", "The states at the Fermi level are averaged over about 0.1 eV.", "A label such as Sr1 counts that element's sites, in the structure's order.", "Our list of phases has no other structure of this formula, so none was compared."], "structure": {"cell": {"a": 7.243, "b": 12.529, "c": 7.234, "beta": 109.52}, "sites": [["Sr", "2a", 0, 0, 0], ["Sr", "4g", 0, 0.3305, 0], ["Sr", "4h", 0, 0.1662, 0.5], ["Y", "2d", 0, 0.5, 0.5], ["S", "4i", 0.2632, 0, 0.7411], ["S", "8j", 0.2391, 0.3409, 0.7403]], "relaxed_in": "r²SCAN+rVV10", "before_relaxation": {"source": "a calculated one from the Alexandria database", "space_group": "C2/m", "cell": {"a": 7.293, "b": 12.626, "c": 7.29, "beta": 109.51}, "sites": [["Sr", "2a", 0, 0, 0], ["Sr", "4g", 0, 0.3311, 0], ["Sr", "4h", 0, 0.1663, 0.5], ["Y", "2d", 0, 0.5, 0.5], ["S", "4i", 0.2635, 0, 0.7406], ["S", "8j", 0.2389, 0.3412, 0.7402]]}}, "values": {"formation_energy_eV_per_atom": -2.433, "energy_above_hull_meV_per_atom": 26, "cohesive_energy_eV_per_atom": 5.14, "band_gap_eV": 0.0, "states_at_fermi_level_per_eV_per_atom": 0.2, "unenhanced_sommerfeld_coefficient_mJ_per_K2_per_mol_of_atoms": 0.47, "density_g_per_cm3": 3.86, "volume_Å3_per_atom": 25.78, "magnetic_order": "none", "dimensions_of_bonding": 3, "is_polar": false, "nearest_neighbours_Å": {"Y–S": 2.83, "Sr–S": 2.95}, "neighbours": {"Sr1": "6 S (4 at 2.95 and 2 at 3.09 Å) [SrS₆ octahedron, angles 85 to 95°]", "Sr2": "6 S (2 at 2.95, 2 at 2.97 and 2 at 3.06 Å) [SrS₆ octahedron, angles 85 to 93°]", "Sr3": "6 S (2 at 2.96 and 4 at 2.97 Å) [SrS₆ octahedron, angles 85 to 93°]", "Y": "6 S at 2.83 Å [YS₆ octahedron]", "S1": "1 Y at 2.83 Å and 5 Sr (2 at 2.96, 2 at 2.97 and 1 at 3.09 Å)", "S2": "1 Y at 2.83 Å and 5 Sr (2 at 2.95, 2 at 2.97 and 1 at 3.06 Å)"}, "lowest_mixture_of_other_formulas": [{"formula": "SrS", "space_group": "Fm-3m", "share_of_atoms": 0.833, "formation_energy_eV_per_atom": -2.489, "structure_is_from": "the Materials Project"}, {"formula": "YS", "space_group": "Fm-3m", "share_of_atoms": 0.167, "formation_energy_eV_per_atom": -2.308, "structure_is_from": "the Materials Project"}], "energy_above_that_mixture_meV_per_atom": 26}, "notes_on_the_results": {"notes": ["Through their 6 S, Sr1 and Sr2 each share edges with 10 Sr and 2 Y, and corners with 4 Sr (Sr–S–Sr 175°) and 2 Y. Through its 6 S, Sr3 shares edges with 9 Sr and 3 Y, and corners with 6 Sr (Sr–S–Sr 175°). Through its 6 S, Y shares edges with 12 Sr, and corners with 6 Sr.", "The formation energy is relative to fcc Sr (ferromagnetic in r²SCAN+rVV10, unlike the real metal; the moments lower that metal by about 8 meV per Sr atom), hcp Y (ferromagnetic in r²SCAN+rVV10, unlike the real metal; the moments lower that metal by about 40 meV per Y atom) and orthorhombic S₈.", "No lower state came from starting with parallel spins.", "Its Fermi level lies about 0.7 eV above a gap of about 2.6 eV, with 1 electron between them for every 12 atoms."], "on_the_method": {"known_error": "On compounds with a large volume per atom in our tests, it missed measured formation enthalpies by 0.06 eV per atom and volumes by 1.7% on average. Its competing phases and elements may have used any of our builds. Put on one zero, their energies agreed within 0.13 meV per atom in nine of ten, but about one magnetic run in fifty ended in another state."}}, "run_times": {"relaxation_and_ground_state": ["The learned potential PET-MAD, first guess at the structure, which DFT may not use (12 atoms): 17 s on 4 vCPUs (AMD EPYC).", "r²SCAN+rVV10 single point (12 atoms, 36 k-points, spin-polarised): 24 s on 4 vCPUs (AMD EPYC).", "r²SCAN+rVV10 single point, 4 runs (12 atoms): from 7 s (5×5×5 k-mesh, light settings) to 11 s (288 k-points) on 16 vCPUs (AMD EPYC), summing to 38 s.", "r²SCAN+rVV10 relaxation (12 atoms, 5×5×5 k-mesh, 5 steps): 12 s on 16 vCPUs (AMD EPYC).", "r²SCAN+rVV10 single point with band energies (12 atoms, 160 k-points, bands at 241 k-points): 17 s on 16 vCPUs (AMD EPYC).", "Together these used 21 vCPU-minutes."]}}